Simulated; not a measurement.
{"formula": "AuGaS2", "space_group": "Cc", "property": "phonon spectrum", "method": {"name": "harmonic phonons by finite displacements in r²SCAN", "program": "The DFT code for the forces and phonopy 4.13 for the dynamical matrices, with our own scripts for the force constants, their interpolation and the sums", "known_error": "In our tests of r²SCAN on insulators without moments, the highest optical frequency at Γ, without any longitudinal shift, was typically 1.3% from the measured one (91 crystals) and the entropy at 298 K 1.2% (62), with nine in ten within about 6 and 4%, but one soft polar mode was 30% too low. Those tests had phonopy's usual interpolation, and not this one, which hasn't been tested against measurement. It's least sure for the softest sound waves, which it can make too stiff or too soft, and so for the displacements, above all in layers, chains or molecules."}, "notes": ["The force constants are from frozen waves at 6 distinct wavevectors, on a superlattice that is at least 12 Å across.", "The LO–TO splitting is from Born charges and ε∞ found by perturbation theory with r²SCAN.", "The optical frequencies at Γ are without the shift of the longitudinal modes.", "The sums over the modes are given whether or not the crystal survives to each temperature, and leave out anharmonicity and thermal expansion.", "An instability between the calculated wavevectors could be missed, as could a weak one to a uniform strain.", "The Debye temperature is that of a Debye spectrum with the same mean frequency, and can lie far from the usual one, which rests on the sound waves.", "Wavevectors q are in the reciprocal axes of the conventional cell. After ≡ comes the shortest equivalent one.", "The values leave out spin–orbit coupling.", "The remaining notes are on the crystal's structure and ground state.", "The gap in r²SCAN is typically 20 to 30% too narrow, by our tests.", "With spin–orbit coupling a gap in r²SCAN is usually too narrow, so it needn't be nearer the real one than the gap without."], "caution": "The crystal's structure or ground state is in some doubt; see the notes after the results.", "values": {"has_imaginary_modes": false, "highest_frequency_cm-1": 404, "optical_frequencies_at_gamma_cm-1": [58, 62, 70, 75, 91, 111, 131, 135, 146, 204, 228, 276, 291, 302, 316, 326, 337, 345, 350, 369, 400], "highest_longitudinal_frequency_at_gamma_cm-1": 401, "frequencies_at_zone_boundary_cm-1": {"q = (1/2, 1/2, 1/2)": [34, 36, 46, 50, 64, 68, 88, 99, 110, 123, 127, 140, 215, 228, 283, 290, 301, 317, 333, 338, 348, 356, 375, 401], "q = (1, 0, 0) ≡ (0, 1, 0)": [34, 48, 50, 58, 62, 71, 73, 99, 107, 120, 130, 139, 222, 241, 278, 283, 298, 315, 336, 345, 347, 349, 374, 404], "q = (1/2, 1/2, 0)": [34, 46, 49, 59, 61, 65, 70, 87, 111, 122, 141, 143, 217, 226, 283, 291, 297, 321, 332, 335, 346, 355, 386, 394], "q = (0, 0, 1/2)": [44, 44, 53, 53, 65, 65, 96, 96, 111, 111, 133, 133, 221, 221, 295, 295, 314, 314, 331, 331, 351, 351, 388, 388], "q = (1, 0, 1/2)": [44, 44, 50, 50, 64, 64, 74, 74, 118, 118, 144, 144, 219, 219, 289, 289, 307, 307, 332, 332, 354, 354, 387, 387]}, "dispersion_cm-1": {"(ζ, 0, 0)": {"ζ = 0": [0, 0, 0, 58, 62, 70, 76, 91, 115, 131, 135, 146, 204, 228, 291, 291, 302, 316, 326, 339, 346, 350, 394, 400], "ζ = 1/4*": [20, 27, 48, 58, 59, 68, 74, 87, 104, 132, 140, 145, 208, 227, 292, 292, 301, 315, 328, 338, 346, 351, 394, 395], "ζ = 1/2*": [34, 46, 51, 61, 63, 64, 69, 83, 103, 127, 141, 144, 217, 227, 292, 292, 297, 312, 331, 338, 346, 353, 384, 397], "ζ = 3/4*": [36, 47, 53, 57, 63, 67, 68, 90, 116, 117, 137, 139, 223, 235, 281, 288, 299, 313, 333, 342, 346, 352, 376, 402], "ζ = 1": [34, 48, 50, 58, 62, 71, 73, 99, 107, 120, 130, 139, 222, 241, 278, 283, 298, 315, 336, 345, 347, 349, 374, 404]}, "(0, ζ, 0)": {"ζ = 0": [0, 0, 0, 58, 62, 70, 75, 92, 111, 132, 135, 147, 204, 228, 276, 296, 301, 322, 337, 337, 345, 362, 369, 401], "ζ = 1/4*": [17, 21, 22, 58, 62, 70, 75, 92, 110, 131, 134, 145, 208, 228, 278, 294, 299, 322, 337, 338, 345, 360, 370, 402], "ζ = 1/2*": [29, 37, 38, 58, 63, 71, 73, 97, 107, 127, 135, 139, 217, 229, 282, 289, 295, 321, 336, 341, 345, 356, 371, 402], "ζ = 3/4*": [34, 45, 48, 58, 63, 71, 73, 100, 106, 122, 132, 138, 221, 236, 280, 285, 296, 317, 336, 344, 345, 352, 373, 403], "ζ = 1": [34, 48, 50, 58, 62, 71, 73, 99, 107, 120, 130, 139, 222, 241, 278, 283, 298, 315, 336, 345, 347, 349, 374, 404]}, "(0, 0, ζ)": {"ζ = 0": [0, 0, 0, 58, 62, 70, 76, 91, 115, 131, 138, 146, 206, 228, 287, 291, 308, 316, 326, 337, 350, 351, 381, 400], "ζ = 1/8*": [17, 19, 23, 57, 62, 70, 77, 91, 113, 131, 138, 144, 207, 228, 288, 292, 308, 316, 326, 337, 350, 352, 380, 399], "ζ = 1/4*": [32, 33, 42, 55, 61, 69, 83, 93, 108, 129, 137, 138, 211, 227, 290, 294, 311, 316, 328, 335, 349, 353, 381, 396], "ζ = 3/8*": [40, 41, 52, 53, 62, 67, 93, 95, 104, 122, 134, 135, 216, 225, 293, 295, 313, 315, 329, 333, 350, 352, 384, 392], "ζ = 1/2": [44, 44, 53, 53, 65, 65, 96, 96, 111, 111, 133, 133, 221, 221, 295, 295, 314, 314, 331, 331, 351, 351, 388, 388]}}, "density_of_states": {"bin_width_cm-1": 25, "percent_of_modes": [1, 10, 16, 7, 7, 10, 0, 0, 5, 4, 0, 10, 7, 12, 6, 6, 1]}, "mean_frequency_cm-1": 199, "mean_frequency_by_element_cm-1": {"Au": 74, "Ga": 173, "S": 274}, "debye_temperature_of_the_mean_frequency_K": 381, "widest_gap_cm-1": 57, "branch_groups": [{"branches": 12, "range_cm-1": [0, 147], "kinetic_energy_percent": {"Au": 47, "Ga": 33, "S": 21}}, {"branches": 2, "range_cm-1": [204, 241], "kinetic_energy_percent": {"S": 65, "Ga": 31}}, {"branches": 10, "range_cm-1": [276, 404], "kinetic_energy_percent": {"S": 82, "Ga": 15}}], "zero_point_energy_meV_per_atom": 37.0, "vibrational_free_energy_meV_per_atom": {"50 K": 36, "100 K": 31, "200 K": 10, "298 K": -20, "600 K": -155, "1000 K": -393}, "vibrational_entropy_J_per_K_mol_atoms": {"50 K": 5.9, "100 K": 13.4, "200 K": 25.4, "298 K": 34.0, "600 K": 50.5, "1000 K": 63.1}, "isochoric_heat_capacity_J_per_K_mol_atoms": {"50 K": 8.2, "100 K": 14.0, "200 K": 20.3, "298 K": 22.6, "600 K": 24.3, "1000 K": 24.7}, "isochoric_specific_heat_at_298_K_J_per_g_K": 0.273, "mean_on_site_force_constant_N_per_m": {"Au": 113, "Ga": 165, "S": 161}, "rms_displacement_along_one_axis_at_298_K_Å": {"Au": 0.123, "Ga": 0.106, "S": 0.109}, "rms_displacement_along_one_axis_at_0_K_Å": {"Au": 0.04, "Ga": 0.045, "S": 0.052}, "rms_displacement_by_axis_at_298_K_Å": {"Au": {"a": 0.114, "b": 0.123, "c": 0.137}, "Ga": {"a": 0.098, "b": 0.11, "c": 0.109}, "S": {"a": 0.102, "b": 0.11, "c": 0.115}}}, "structure": {"cell": {"a": 8.648, "b": 8.611, "c": 6.265, "beta": 131.18}, "sites": [["Au", "4a", 0, 0.0125, 0], ["Ga", "4a", 0.0865, 0.3797, 0.4597], ["S", "4a", 0.1691, 0.38, 0.1793], ["S", "4a", 0.2568, 0.1706, 0.7707]], "relaxed_in": "r²SCAN", "starting_structure": "a calculated one from the Alexandria database"}, "ground_state": {"method": "r²SCAN", "program": "dft", "energy_above_hull_meV_per_atom": 34, "magnetic_order": "none"}, "notes_on_the_results": {"notes": ["For the interpolation, each force constant, apart from the dipoles' part, which is summed by Ewald's method, is shared among its pair's periodic images, with weights that fall as the seventh power of their distance, and the shares are then adjusted to meet Born and Huang's conditions of rotational invariance and zero stress. That leaves the modes at the superlattice's own wavevectors as they were calculated.", "The zone's boundary is listed only where a wave doubles the cell. The softest mode there has 74% of its kinetic energy on Au, 13% on S and 13% on Ga, and moves the atoms mostly along b. Au moves furthest.", "The dispersion's lines are in the reciprocal axes of the conventional cell, and run from Γ up to the wave that doubles the primitive cell. A point with * is interpolated, which is least sure for the lowest branches, and can make a real mode imaginary, or an imaginary one real. At ζ = 0 the longitudinal modes have their shift for that direction.", "The remaining notes are on the crystal's structure and ground state.", "Learned potentials relaxed some other structures of this formula and put them higher, and DFT didn't calculate them, so one may still be lower."]}, "run_times": {"this_property": ["r²SCAN single point, 25 runs (8 atoms, 128 k-points): 18 to 28 s each on 4 vCPUs (AMD EPYC), summing to 9.2 min.", "r²SCAN single point, 86 runs (16 atoms, 64 k-points): 7 to 17 s each on 16 vCPUs, summing to 18 min.", "r²SCAN DFPT permittivity and Born charges with their ground state (8 atoms, 100 k-points, further k-points of its own for the field's response): 38 s on 16 vCPUs (AMD EPYC).", "phonopy, phonon spectrum and thermal properties from given force constants (8 atoms): 2 s on 4 vCPUs (AMD EPYC).", "phonopy, phonon spectrum and thermal properties from given force constants (8 atoms): 8 s on 1 vCPU (Intel Xeon).", "phonopy, phonon density of states from given force constants (8 atoms): 3 s on 1 vCPU (Intel Xeon).", "phonopy, phonon dispersion from given force constants (8 atoms): 1 s on 1 vCPU (Intel Xeon).", "Together these used 5.5 vCPU-hours."]}}